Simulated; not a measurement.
{"formula": "NdScO3", "space_group": "Pnma", "property": "relaxed structure and ground state", "method": {"name": "HSEsol", "program": "our DFT code", "in_general": "The crystal is relaxed with density functional theory in our DFT code, a plane-wave PAW code, using HSEsol, a hybrid of PBEsol with a quarter of exact exchange at short range, with spin. DFT starts from a learned potential's guess (PET-MAD or PET-OMat) where that lies near the starting structure, and from the starting structure too where the guess goes far. A few collinear magnetic orders are tried wherever a moment survives, and the relaxation keeps the starting symmetry unless such an order lowers it. All this is at 0 K, for perfectly ordered crystals, without zero-point energy, spin–orbit coupling, a Hubbard U or long-range dispersion forces. Here r²SCAN relaxes each crystal first and searches its magnetic orders. HSEsol then relaxes it again on a coarser k-mesh, and its energy is corrected to the usual mesh by the change that r²SCAN shows between the two. In HSE06, where we tested it, that leaves an error of about 2 meV per atom in an insulator, and up to 20 in a metal. Where both functionals give a crystal no moments and a gap of over 0.15 eV, and r²SCAN shows that the coarser mesh displaces its structure, that is corrected in the same way.", "caveats": ["Holding 4f in the core can leave false steps in formation energy against La and Lu, which keep it in the valence. We haven't measured them in HSEsol. A frozen 4f shell overstates the lanthanides' contraction. In our r²SCAN tests against measured cells, insulators' volumes were typically 2% too large with Pr or Nd and 1 to 2% too small with Dy to Tm, against 0.5% too large with Y, La or Lu.", "HSEsol keeps HSE06's screening length, which HSE06's authors chose partly by its agreement with 13 solids' measured band gaps, and this crystal may have been among them.", "Our PAW files hold the 4f electrons of Nd in the core, as those of a trivalent ion, so its 4f moments and levels are left out unless a method treats that shell by name."]}, "notes": ["Nd is calculated as trivalent, with its 4f electrons held in the core, so their moment and levels are left out. Its PAW file is pslibrary's, regenerated by Quantum ESPRESSO 7.5's atomic code with an added f projector that was set by agreement with VASP.", "Holding 4f in the core can leave false steps in formation energy against La and Lu, which keep it in the valence. We haven't measured them in HSEsol. A frozen 4f shell overstates the lanthanides' contraction. In our r²SCAN tests against measured cells, insulators' volumes were typically 2% too large with Pr or Nd and 1 to 2% too small with Dy to Tm, against 0.5% too large with Y, La or Lu."], "structure": {"cell": {"a": 5.748, "b": 7.94, "c": 5.528}, "sites": [["Nd", "4c", 0.0567, 0.25, 0.4841], ["Sc", "4a", 0, 0, 0], ["O", "4c", 0.4597, 0.25, 0.6083], ["O", "8d", 0.2006, 0.5574, 0.6995]], "relaxed_in": "HSEsol", "starting_structure": "a measured one from the Crystallography Open Database", "before_relaxation": {"space_group": "Pnma", "cell": {"a": 5.777, "b": 8.007, "c": 5.581}, "sites": [["Nd", "4c", 0.0526, 0.25, 0.4872], ["Sc", "4a", 0, 0, 0], ["O", "4c", 0.4573, 0.25, 0.6056], ["O", "8d", 0.1961, 0.5573, 0.6983]]}}, "values": {"volume_Å3_per_atom": 12.61, "density_g_per_cm3": 6.24, "formation_energy_eV_per_atom": -3.732, "band_gap_eV": 6.17, "least_direct_gap_eV": 6.17, "magnetic_order_without_4f_moments": "none"}, "measured": ["Measured at an unlisted temperature: a = 5.777 Å, b = 8.007 Å and c = 5.581 Å (Liferovich and Mitchell, Journal of Solid State Chemistry 177, 2188, 2004; COD 1532827). The relaxed volume is 2.3% smaller. In the measured cell, the relaxed fractional coordinates put every atom within 0.03 Å of its measured place."], "notes_on_the_results": {"notes": ["Relaxed NdScO₃: space group Pnma, 20 atoms in the primitive cell, 12.61 Å³ per atom, 6.24 g/cm³", "Neighbours: Nd has 8 O at 2.32 to 2.84 Å [1 more O at 3.32 Å]. Sc has 6 O (2 at 2.07 and 4 at 2.09 Å) [ScO₆ octahedron]. O1 has 2 Sc at 2.09 Å (144° apart) and 2 Nd at 2.32 and 2.42 Å. O2 has 2 Sc at 2.07 and 2.09 Å (146° apart) and 3 Nd (1 at 2.36, 1 at 2.60 and 1 at 2.84 Å). The shortest Nd–Sc distance is 3.23 Å, Nd–Nd 3.87 Å and Sc–Sc 3.97 Å.", "Formation energy: −3.732 eV per atom, from double hcp Nd (space group P6_3/mmc), hcp Sc (space group P6_3/mmc, ferromagnetic in the lowest state that our search found in HSEsol, unlike the real metal) and O₂ molecules.", "Magnetism: no moments. Nd's 4f moment is left out, since its 4f electrons are held in the core.", "r²SCAN had relaxed the crystal to 12.98 Å³ per atom.", "Band gap (HSEsol): 6.17 eV, direct, at Γ. On this structure r²SCAN's gap is 5.00 eV, and direct."]}, "run_times": {"this_calculation": ["The learned potential PET-OMat, first guess at the structure, which DFT may not use (20 atoms): 8 s on 4 vCPUs (AMD EPYC).", "Our DFT code, r²SCAN single point, 4 runs (20 atoms): from 10 s (18 k-points) to 39 s (150 k-points) on 4 vCPUs, summing to 96 s.", "Our DFT code, r²SCAN relaxation (20 atoms, 36 k-points, 7 steps): 43 s on 4 vCPUs (AMD EPYC).", "Our DFT code, HSEsol relaxation (20 atoms, 18 k-points, 6 steps): 3.3 min on 16 vCPUs (Intel Xeon).", "Our DFT code, r²SCAN single point with band energies (20 atoms, 36 k-points, bands at 70 k-points): 11 s on 16 vCPUs (Intel Xeon).", "Our DFT code, r²SCAN single point with band energies (20 atoms, 36 k-points, bands at 5 k-points): 9 s on 4 vCPUs (AMD EPYC).", "Our DFT code, HSEsol single point with band energies (20 atoms, 24 k-points, bands at 1 k-point): 56 s on 16 vCPUs (Intel Xeon).", "Together these used 81 vCPU-minutes."]}}